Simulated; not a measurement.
{"formula": "ZrMo2O8", "space_group": "P-3m1", "property": "Seebeck coefficient against doping and temperature", "of": {"carriers": "electrons"}, "method": {"name": "Boltzmann equation at a constant relaxation time, on r²SCAN's bands with spin–orbit coupling and without rVV10", "program": "The DFT code and BoltzTraP2 26.3.1"}, "notes": ["BoltzTraP2 interpolated the bands from 85 k-points that symmetry leaves distinct, and misses further points near the edges by about 2 meV.", "Each mass is that of one parabolic band with as many electrons and the same conductivity or Seebeck coefficient.", "While one sign of carrier conducts, the coefficient depends on how the relaxation time changes with energy, and not on its length. The second set of values has scattering in proportion to the density of states, which in doped crystals missed measurements by more, nearly always falling short, and sometimes had the wrong sign.", "The highest power factor is sought among the dopings of 10¹⁷ to 10²¹ per cm³ that give the coefficient the carriers' own sign, and leave the Fermi level within 0.5 eV of the gap.", "Doping only moves the Fermi level in the static crystal's bands, which is crude at 10²¹ per cm³. Phonon drag and polarons are left out, and whether the crystal can be so doped or so heated isn't calculated.", "The remaining notes are on the crystal's structure and ground state.", "In a wide-gap oxide of Ti, V, Nb, Ta, Mo or W, the gap in r²SCAN+rVV10 is typically 0 to 15% below the measured edge of absorption, by our tests."], "caution": "Some of these results are doubtful; see the notes after them.", "structure": {"cell": {"a": 5.922, "c": 5.526}, "sites": [["Zr", "1a", 0, 0, 0], ["Mo", "2d", "1/3", "2/3", 0.3111], ["O", "2d", "1/3", "2/3", 0.6188], ["O", "6i", 0.1677, 0.8323, 0.2109]], "relaxed_in": "r²SCAN+rVV10", "starting_structure": "a calculated one from the Materials Project"}, "values": {"net_doping_per_cm3": [1e+18, 1e+19, 1e+20, 1e+21], "seebeck_coefficient_microvolt_per_K": {"300 K": [-568, -372, -197, -71], "600 K": [-684, -486, -293, -121], "900 K": [-737, -539, -342, -156]}, "seebeck_coefficient_with_scattering_by_density_of_states_microvolt_per_K": {"300 K": [-477, -282, -112, -52], "600 K": [-600, -403, -217, -86], "900 K": [-669, -471, -278, -112]}, "seebeck_coefficient_by_axis_microvolt_per_K": {"a": {"300 K": [-569, -374, -199, -72], "600 K": [-685, -487, -294, -122], "900 K": [-738, -540, -343, -156]}, "c": {"300 K": [-515, -318, -135, 7], "600 K": [-598, -400, -205, -33], "900 K": [-650, -452, -255, -83]}}, "conductivity_over_relaxation_time_1e18_per_ohm_m_s": {"300 K": [0.028, 0.28, 2.7, 23], "600 K": [0.025, 0.25, 2.5, 22], "900 K": [0.023, 0.23, 2.2, 21]}, "conductivity_over_relaxation_time_by_axis_1e18_per_ohm_m_s": {"a": {"300 K": [0.041, 0.41, 3.9, 35], "600 K": [0.037, 0.37, 3.6, 33], "900 K": [0.033, 0.33, 3.3, 31]}, "c": {"300 K": [0.0028, 0.027, 0.22, 0.57], "600 K": [0.0014, 0.014, 0.12, 0.49], "900 K": [0.00083, 0.0082, 0.076, 0.41]}}, "fermi_level_above_the_conduction_band_bottom_eV": {"300 K": [-0.1, -0.04, 0.03, 0.16], "600 K": [-0.27, -0.15, -0.02, 0.15], "900 K": [-0.46, -0.28, -0.1, 0.12]}, "conductivity_mass_in_electron_masses": {"300 K": [0.99, 1.0, 1.0, 1.2], "600 K": [1.1, 1.1, 1.1, 1.3], "900 K": [1.2, 1.2, 1.3, 1.4]}, "seebeck_mass_in_electron_masses": {"300 K": [1.8, 1.8, 2.0, 2.5], "600 K": [2.2, 2.2, 2.2, 2.3], "900 K": [2.2, 2.2, 2.2, 2.2]}, "highest_power_factor_over_relaxation_time_1e10_W_per_m_K2_s": {"300 K": 14, "600 K": 34, "900 K": 50}, "doping_at_that_power_factor_per_cm3": {"300 K": 4e+20, "600 K": 7e+20, "900 K": 9e+20}, "seebeck_coefficient_at_that_power_factor_microvolt_per_K": {"300 K": -112, "600 K": -150, "900 K": -165}, "gap_of_these_bands_eV": 3.58}, "ground_state": {"method": "r²SCAN+rVV10", "program": "dft", "energy_above_hull_meV_per_atom": 33, "magnetic_order": "none"}, "notes_on_the_results": {"notes": ["The bands have a gap of 3.58 eV, against a gap of 3.62 eV without spin–orbit coupling.", "Within 0.3 eV of their bottom, the conduction bands have minima at Γ (one valley) and at Γ (one valley, 0.07 eV higher).", "The values without an axis are for grains of all orientations side by side. It can conduct under 5% as well along c as it does at best, so the coefficient there is of little use.", "The remaining notes are on the crystal's structure and ground state.", "The crystal lies 33 meV per atom above another structure of this formula, a measured one (COD 1540280) in space group C2/c."], "on_the_method": {"known_error": "In our only tests with gaps over 1 eV in r²SCAN, on three oxides and TiCoSb, whose gaps reach 2.2 eV, it fell short of all 14 measured coefficients, typically by a third."}}, "run_times": {"this_property": ["r²SCAN single point, 2 runs (11 atoms): 7 s (4×4×4 k-mesh) and 12 s (336 k-points) on 4 vCPUs (AMD EPYC).", "r²SCAN single point with band energies, 2 runs (11 atoms, 4×4×4 k-mesh): 9 s (bands at 52 k-points) and 10 s (bands at 15 k-points) on 4 vCPUs (AMD EPYC).", "r²SCAN+SOC single point with band energies, 2 runs (11 atoms, 4×4×4 k-mesh): 9 s (bands at 42 k-points) and 19 s (bands at 83 k-points) on 16 vCPUs (AMD EPYC).", "BoltzTraP2, band interpolation and Boltzmann transport (11 atoms, 13 bands, 85 irreducible k-points): 5 s on 4 vCPUs (AMD EPYC).", "BoltzTraP2, band interpolation and search for valleys (11 atoms, 13 bands, 85 irreducible k-points): 2 s on 4 vCPUs (AMD EPYC).", "Together these used 10 vCPU-minutes."]}}